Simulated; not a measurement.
{"formula": "YMg2Ag2", "space_group": "I4/mmm", "property": "electric field gradients and quadrupole couplings", "method": {"name": "r²SCAN", "program": "dft", "known_error": "In our tests on 74 crystals, 83 quadrupole couplings of various elements lay typically 10% from the measured ones, and within 25% four times in five, though small ones can be far off."}, "notes": ["The gradients are for atoms at rest. Vzz is the tensor's principal value of largest size. A coupling is the size of eQVzz/h, for the isotope's tabulated quadrupole moment Q (Stone, IAEA, INDC(NDS)-0833, 2021)."], "caution": "Some of these results are doubtful; see the notes after them.", "values": {"sites": {"Y": {"Vzz_1e21_V_per_m2": 4.07, "asymmetry": 0.0}, "Mg": {"Vzz_1e21_V_per_m2": -0.73, "asymmetry": 0.0, "Vzz_axis": "along c", "isotope": "25Mg", "quadrupole_coupling_size_MHz": 3.51, "highest_NQR_line_MHz": 1.05}, "Ag": {"Vzz_1e21_V_per_m2": -5.36, "asymmetry": 0.0}}}, "structure": {"cell": {"a": 4.176, "c": 12.698}, "sites": [["Y", "2a", 0, 0, 0], ["Mg", "4d", 0, 0.5, 0.25], ["Ag", "4e", 0, 0, 0.3944]], "relaxed_in": "r²SCAN", "starting_structure": "a calculated one from the Open Quantum Materials Database"}, "ground_state": {"method": "r²SCAN", "program": "dft", "energy_above_hull_meV_per_atom": 58, "magnetic_order": "none"}, "notes_on_the_results": {"notes": ["At Y and Ag, a coarser mesh of k-points may change the gradient by up to a quarter, or by 0.04 × 10²¹ V/m² where it is small."]}, "run_times": {"this_property": ["r²SCAN single point with electric field gradients (5 atoms, 4,000 k-points): 9 s on 16 vCPUs (AMD EPYC).", "r²SCAN single point with electric field gradients (5 atoms, 1,728 k-points): 14 s on 4 vCPUs (AMD EPYC).", "Together these used 3.3 vCPU-minutes."]}}